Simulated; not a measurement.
{"material": "amorphous SiO₂/largely crystalline HfO₂ with an oxide layer of 75% Sr and 25% Ca", "family": "dipole layers between amorphous silica and largely crystalline hafnia", "design": {"dopant": "Sr", "codopant": "Ca", "share": 25}, "added_cations_1e14_per_cm2": {"Ca": 1.81, "Sr": 5.44}, "method": "Learned potentials made this structure. NEP89 quenched the two films, and PET-MAD relaxed them, and then, with every mass set to 25 u, melted the middle of the stack at 5000 K, held it at 3200 K for 4.5 ps, cooled it to 1400 K in 9 ps and then to 100 K, and relaxed it. r²SCAN at 500 eV (PAW, Γ point, dipole correction) then relaxed it for up to 12 steps, towards 0.12 eV/Å. Atoms tagged 0 stayed where the potentials put them, and those tagged 2 moved as one body. The undoped stacks' and crystalline oxides' values were calculated beforehand in the DFT code, with the same PAW files. A threshold shift is the vacuum step of a blank, which is the same stack with a layer of HfO₂, less this stack's.", "check_against_measurements": "This method missed its check: for six elements, differences between mean shifts were 0.32 V off, where 0.25 was allowed and predicting no change gives 0.44. That supports a large change's direction, and not its size. The other quantities are unchecked. No measured shift was compared for Ca. Measured with Sr alone, in other stacks: the most negative of five caps of unknown dose (Kirsch et al., Applied Physics Letters, 2008), whose shifts were 0.25 to 0.6 V in size (Sivasubramani et al., VLSI Symposium 2007).", "limits": "There is no silicon channel, gate metal or fixed charge, and the layer was put at the interface by hand. The potentials have no explicit long-range electrostatics. PET-MAD's energies favour large dipoles more than r²SCAN's do, so it probably exaggerates differences between layers. The slab's free faces can set its gap. The melt's height is fixed by an assumed volume for each oxide, which the added thickness mostly repeats.", "note": "This is one small glass. Its step scatters from glass to glass by 0.6 to 1.2 V, depending on the layer, so only the mean of many is a prediction. A state's shares are as the DFT code divides it among the atoms, and another division would give other shares.", "zero_of_the_shifts": "The blank only adds HfO₂ to HfO₂, which should shift nothing, yet its vacuum step lies 0.26 ± 0.05 V from that of the stack with no layer, for an unknown cause. So the zero of these shifts is unsure by about that much, and those from the blank were mostly more negative than the measured ones.", "threshold_shift_of_all_cells_V": {"mean": -1.085, "standard_error": 0.088, "cells": 127, "mean_from_the_stack_with_no_layer": -0.816}, "r2SCAN": {"vacuum_step_hafnia_less_silica_eV": 1.033, "slab_gap_eV": 3.159, "highest_filled_state_shares": {"O": 0.96, "Si": 0.0, "Hf": 0.04, "Ca": 0.0, "Sr": 0.0}, "lowest_empty_state_shares": {"O": 0.7, "Si": 0.27, "Hf": 0.01, "Ca": 0.0, "Sr": 0.02}, "threshold_shift_V": -2.659, "largest_force_left_eV_per_angstrom": 0.096, "dopants": {"Ca": {"effective_coordination_number": 3.86, "oxygen_bond_angstrom": 2.287, "share_of_its_oxygens_on_Si": 0.29, "share_of_its_oxygens_on_Hf": 0.71}, "Sr": {"effective_coordination_number": 5.3, "oxygen_bond_angstrom": 2.527, "share_of_its_oxygens_on_Si": 0.52, "share_of_its_oxygens_on_Hf": 0.58}}, "Si_O_Si_bridges": 43, "oxygens_on_one_Si": 10, "O_O_bonds": 0}, "structure_from_the_learned_potentials": {"cell_angstrom": [10.5, 10.5, 29.0], "elements": "O Si O O O O O O O O O O O Si Si Si O O Si Si O O O O Si Si O Si Si O Si O Si O O O O Si O Si Si O O O Si O O O O O Si O O O O O O O Si O Si O Si O O Si Si Si Si O O O O Hf O O O Hf O O O Hf O O Hf O O Hf Hf O O Hf O O O O Hf O O O O Hf Hf O Hf O Hf Hf O Hf O O O Hf O O Hf O O Hf O O O Hf Hf O Hf O O O O Hf Hf O O Hf O O O O O Hf O O Ca O O Sr Sr O Sr O O Sr O O O Ca Sr Sr", "tags": "1001100011101111001100100000111001101100011111010110100111100001110011001211212221112211222111111221212222212112122211212211211122122112211122211111111111111111", "positions_angstrom": [[9.341, 9.392, 12.856], [8.002, 7.991, 6.101], [7.133, 3.147, 7.472], [7.856, 6.578, 9.52], [1.087, 6.068, 10.481], [8.863, 3.274, 5.564], [6.727, 7.056, 5.714], [1.797, 2.548, 8.551], [9.865, 6.981, 12.117], [3.616, 3.101, 13.822], [1.872, 8.213, 9.086], [3.029, 1.208, 6.637], [1.767, 6.366, 13.17], [6.206, 9.788, 12.058], [0.668, 2.834, 11.964], [3.65, 2.991, 12.239], [7.755, 9.486, 5.439], [6.931, 1.698, 5.215], [4.444, 5.887, 11.519], [5.791, 6.412, 14.254], [6.109, 5.636, 7.847], [7.339, 0.576, 7.575], [7.123, 3.166, 12.425], [2.779, 5.827, 8.452], [5.842, 5.8, 6.26], [6.678, 1.872, 8.342], [9.803, 2.257, 8.02], [6.895, 0.259, 6.016], [4.618, 9.245, 9.64], [0.143, 4.429, 12.125], [0.733, 5.962, 12.077], [10.271, 7.116, 8.232], [10.006, 3.238, 6.701], [3.276, 9.665, 10.542], [4.847, 2.083, 11.597], [5.298, 10.439, 6.019], [5.793, 5.676, 10.586], [6.477, 2.057, 11.494], [10.113, 4.796, 7.147], [2.876, 5.554, 6.853], [8.895, 7.682, 8.89], [6.965, 2.127, 9.913], [2.218, 2.525, 11.606], [5.724, 9.995, 10.501], [9.922, 8.593, 11.626], [10.409, 2.33, 10.586], [8.03, 8.326, 7.685], [3.764, 4.47, 11.558], [1.516, 6.285, 6.268], [3.464, 6.944, 10.77], [1.732, 9.527, 10.025], [4.183, 9.732, 8.184], [7.086, 0.676, 12.176], [0.881, 2.665, 6.052], [4.234, 6.1, 6.129], [9.298, 8.661, 10.114], [7.025, 8.417, 12.118], [5.115, 9.839, 13.249], [2.276, 6.747, 9.656], [3.01, 3.944, 6.659], [10.464, 6.344, 6.808], [6.355, 4.455, 5.444], [4.367, 0.51, 7.222], [0.333, 2.238, 13.39], [0.925, 0.242, 9.312], [6.227, 6.48, 9.227], [2.219, 2.569, 6.971], [7.271, 3.165, 5.859], [0.458, 1.826, 9.137], [5.341, 7.82, 9.224], [9.401, 7.14, 5.802], [5.075, 1.674, 8.125], [5.197, 5.508, 15.405], [9.201, 10.045, 23.357], [7.298, 6.141, 13.689], [7.65, 4.796, 19.914], [5.701, 8.582, 21.964], [6.778, 1.499, 18.166], [2.201, 0.804, 21.777], [2.202, 3.33, 21.966], [7.452, 0.839, 23.733], [5.495, 3.989, 19.86], [1.975, 2.096, 16.648], [4.076, 5.302, 19.318], [7.45, 7.463, 22.254], [3.949, 6.089, 23.725], [1.569, 8.6, 15.54], [8.019, 8.124, 13.911], [2.202, 10.047, 23.358], [3.952, 8.897, 23.785], [9.199, 0.799, 21.774], [9.024, 9.521, 16.536], [7.707, 7.724, 20.083], [8.653, 2.68, 17.829], [10.039, 8.268, 17.783], [7.359, 2.2, 20.1], [1.846, 0.156, 16.304], [3.951, 0.839, 23.729], [2.201, 8.58, 21.966], [10.142, 4.73, 18.769], [5.702, 6.056, 21.772], [9.138, 3.241, 19.676], [3.951, 2.214, 22.258], [9.201, 3.325, 21.969], [5.701, 4.798, 23.354], [7.448, 3.649, 23.784], [3.95, 7.465, 22.255], [2.369, 6.456, 19.585], [7.45, 8.897, 23.78], [0.601, 7.158, 16.426], [5.294, 0.453, 18.989], [0.452, 3.646, 23.784], [4.914, 8.816, 17.14], [5.702, 10.048, 23.357], [9.203, 8.576, 21.966], [0.448, 6.087, 23.734], [8.926, 6.35, 19.456], [0.276, 2.162, 20.103], [9.204, 6.049, 21.773], [4.095, 9.505, 18.773], [2.195, 6.053, 21.775], [3.952, 3.648, 23.783], [4.088, 2.648, 20.184], [9.023, 4.427, 16.743], [0.451, 7.46, 22.259], [9.35, 7.778, 15.336], [5.39, 9.883, 15.405], [8.106, 3.553, 15.292], [0.452, 8.896, 23.785], [7.45, 6.09, 23.725], [3.483, 10.416, 15.195], [2.201, 4.797, 23.357], [7.45, 2.212, 22.259], [5.87, 3.381, 17.992], [8.09, 10.402, 18.036], [0.452, 2.211, 22.258], [5.701, 3.331, 21.963], [7.623, 9.807, 15.018], [2.087, 6.711, 17.702], [2.371, 10.321, 18.231], [5.704, 0.805, 21.776], [9.201, 4.796, 23.357], [0.449, 0.837, 23.729], [6.068, 1.047, 16.246], [2.266, 2.103, 19.022], [4.769, 6.542, 12.955], [8.122, 6.034, 17.508], [9.576, 9.75, 19.854], [8.114, 5.108, 11.7], [0.985, 9.09, 11.428], [5.665, 3.206, 15.251], [6.044, 7.902, 14.871], [10.325, 0.306, 15.923], [2.796, 8.598, 13.386], [3.698, 7.893, 19.963], [0.429, 7.2, 20.122], [0.216, 5.173, 15.909], [1.644, 3.536, 14.977], [5.689, 6.467, 17.574], [8.691, 1.484, 14.071]]}, "structure_after_r2SCAN": {"cell_angstrom": [10.5, 10.5, 29.0], "elements": "O Si O O O O O O O O O O O Si Si Si O O Si Si O O O O Si Si O Si Si O Si O Si O O O O Si O Si Si O O O Si O O O O O Si O O O O O O O Si O Si O Si O O Si Si Si Si O O O O Hf O O O Hf O O O Hf O O Hf O O Hf Hf O O Hf O O O O Hf O O O O Hf Hf O Hf O Hf Hf O Hf O O O Hf O O Hf O O Hf O O O Hf Hf O Hf O O O O Hf Hf O O Hf O O O O O Hf O O Ca O O Sr Sr O Sr O O Sr O O O Ca Sr Sr", "tags": "1001100011101111001100100000111001101100011111010110100111100001110011001211212221112211222111111221212222212112122211212211211122122112211122211111111111111111", "positions_angstrom": [[9.386, 9.313, 12.836], [8.002, 7.991, 6.101], [7.133, 3.147, 7.472], [7.863, 6.565, 9.498], [1.089, 6.018, 10.445], [8.863, 3.274, 5.564], [6.727, 7.056, 5.714], [1.797, 2.548, 8.551], [9.849, 6.907, 12.034], [3.656, 2.914, 13.739], [1.923, 8.178, 9.083], [3.029, 1.208, 6.637], [1.747, 6.263, 13.128], [6.311, 9.636, 11.984], [0.675, 2.751, 11.937], [3.667, 2.842, 12.158], [7.755, 9.486, 5.439], [6.931, 1.698, 5.215], [4.463, 5.749, 11.507], [5.885, 6.139, 14.211], [6.109, 5.636, 7.847], [7.339, 0.576, 7.575], [7.009, 3.078, 12.401], [2.779, 5.827, 8.452], [5.842, 5.8, 6.26], [6.678, 1.872, 8.342], [9.803, 2.257, 8.02], [6.895, 0.259, 6.016], [4.635, 9.212, 9.623], [0.145, 4.341, 12.049], [0.71, 5.881, 12.036], [10.271, 7.116, 8.232], [10.006, 3.238, 6.701], [3.31, 9.625, 10.541], [4.819, 1.894, 11.489], [5.298, 10.439, 6.019], [5.804, 5.612, 10.55], [6.451, 1.931, 11.473], [10.113, 4.796, 7.147], [2.876, 5.554, 6.853], [8.895, 7.682, 8.89], [6.994, 2.09, 9.903], [2.211, 2.432, 11.531], [5.796, 9.913, 10.44], [9.943, 8.538, 11.59], [10.386, 2.253, 10.567], [8.03, 8.326, 7.685], [3.815, 4.318, 11.473], [1.516, 6.285, 6.268], [3.48, 6.853, 10.809], [1.766, 9.496, 10.016], [4.183, 9.732, 8.184], [7.122, 0.569, 12.124], [0.881, 2.665, 6.052], [4.234, 6.1, 6.129], [9.324, 8.677, 10.079], [7.156, 8.281, 11.967], [5.222, 9.596, 13.166], [2.299, 6.715, 9.68], [3.01, 3.944, 6.659], [10.464, 6.344, 6.808], [6.355, 4.455, 5.444], [4.367, 0.51, 7.222], [0.356, 2.137, 13.351], [0.977, 0.216, 9.284], [6.232, 6.463, 9.234], [2.219, 2.569, 6.971], [7.271, 3.165, 5.859], [0.468, 1.792, 9.127], [5.302, 7.769, 9.187], [9.401, 7.14, 5.802], [5.075, 1.674, 8.125], [5.354, 5.238, 15.387], [9.305, 9.509, 23.212], [7.345, 5.903, 13.523], [7.75, 4.269, 19.797], [5.805, 8.046, 21.819], [6.885, 1.067, 18.049], [2.305, 0.269, 21.632], [2.306, 2.794, 21.821], [7.556, 0.303, 23.588], [5.578, 3.529, 19.761], [2.116, 1.755, 16.578], [4.148, 4.829, 19.186], [7.554, 6.927, 22.109], [4.054, 5.554, 23.58], [1.717, 8.291, 15.419], [8.098, 7.868, 13.794], [2.306, 9.511, 23.214], [4.056, 8.361, 23.64], [9.303, 0.263, 21.629], [9.182, 9.202, 16.379], [7.792, 7.205, 19.91], [8.746, 2.228, 17.658], [10.279, 8.007, 17.574], [7.491, 1.671, 19.956], [1.955, -0.181, 16.224], [4.056, 0.303, 23.584], [2.306, 8.044, 21.822], [10.253, 4.225, 18.649], [5.806, 5.52, 21.627], [9.247, 2.71, 19.528], [4.055, 1.678, 22.113], [9.305, 2.789, 21.824], [5.806, 4.263, 23.209], [7.552, 3.113, 23.639], [4.054, 6.93, 22.111], [2.47, 5.992, 19.429], [7.554, 8.361, 23.636], [0.733, 6.822, 16.248], [5.436, -0.017, 18.864], [0.557, 3.11, 23.639], [4.958, 8.448, 17.022], [5.806, 9.512, 23.212], [9.307, 8.04, 21.821], [0.553, 5.551, 23.589], [9.048, 5.808, 19.409], [0.37, 1.638, 19.96], [9.309, 5.513, 21.628], [4.168, 9.103, 18.682], [2.3, 5.518, 21.63], [4.056, 3.113, 23.638], [4.199, 2.162, 20.044], [9.129, 4.039, 16.646], [0.555, 6.924, 22.114], [9.464, 7.465, 15.151], [5.481, 9.564, 15.346], [8.123, 3.262, 15.203], [0.556, 8.36, 23.64], [7.555, 5.554, 23.58], [3.587, 10.148, 15.092], [2.305, 4.262, 23.212], [7.554, 1.676, 22.114], [5.969, 2.948, 17.892], [8.185, 9.965, 17.878], [0.556, 1.675, 22.113], [5.805, 2.795, 21.818], [7.719, 9.517, 14.92], [2.148, 6.257, 17.549], [2.484, 9.964, 18.123], [5.808, 0.269, 21.632], [9.306, 4.261, 23.212], [0.553, 0.301, 23.584], [6.181, 0.724, 16.114], [2.348, 1.742, 18.926], [4.786, 6.32, 12.97], [8.279, 5.65, 17.421], [9.618, 9.238, 19.713], [8.143, 4.874, 11.565], [1.012, 9.016, 11.391], [5.683, 2.911, 15.273], [6.175, 7.628, 14.788], [10.454, 0.026, 15.773], [2.911, 8.421, 13.308], [3.817, 7.423, 19.782], [0.51, 6.698, 19.968], [0.29, 4.818, 15.784], [1.745, 3.224, 14.986], [5.87, 6.153, 17.622], [8.756, 1.216, 14.055]]}, "run_times": ["melt and quench of 2 cells with the learned potential PET-MAD, 64 runs (160 atoms): 2,532 to 5,174 s each on 4 vCPUs (AMD EPYC, Intel Xeon).", "r²SCAN relaxation, 127 runs (160 atoms): 103 to 1,049 s each on 16 vCPUs (AMD EPYC, Intel Xeon).", "HSE06 single point, 4 runs (160 atoms): 415 to 643 s each on 16 vCPUs (AMD EPYC)."]}